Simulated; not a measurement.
{"formula": "Ho7PtI12", "space_group": "R-3", "property": "dielectric response", "method": {"name": "PBEsol perturbation theory, at 0 K", "program": "our DFT code", "known_error": "In our tests of PBEsol on magnetic insulators, nearly all with a U, the electronic permittivity was typically 17% above the measured one (17 crystals, whose mean errors ran from 5 to 40%), and the static one typically 15% off, mostly too high, and at worst by about 43% (19, many measured at room temperature)."}, "notes": ["The values leave out spin–orbit coupling.", "The remaining notes are on the crystal's structure and ground state.", "Ho is calculated as trivalent, with its 4f electrons held in the core, so their moment and levels are left out. Its PAW file is pslibrary's, regenerated with an added f projector that was set by agreement with VASP.", "The ground state's values with spin–orbit coupling are our DFT code's without it, plus the changes that VASP finds in r²SCAN, since our DFT code can't add it with our PAW files that hold 4f electrons in the core.", "r²SCAN+rVV10 can choose the wrong magnetic order, or give one to a crystal that really has none."], "caution": "The crystal's structure or ground state is in some doubt; see the notes after the results.", "values": {"static_permittivity": null, "electronic_permittivity": null, "ionic_permittivity": null, "refractive_index": null, "principal_refractive_indices": null, "birefringence": null, "reflectance_below_the_gap": null, "electronic_polarisability_Å3_per_formula_unit": null, "static_permittivity_tensor": null, "electronic_permittivity_tensor": null, "born_charges_e": null, "infrared_active_frequencies_cm-1": null, "permittivity_that_each_adds": null, "other_optical_frequencies_cm-1": null, "highest_polar_longitudinal_frequency_cm-1": null}, "structure": {"cell": {"a": 15.391, "c": 10.447}, "sites": [["Ho", "3a", 0, 0, 0], ["Ho", "18f", 0.0446, 0.1593, 0.3516], ["Pt", "3b", 0, 0, 0.5], ["I", "18f", 0.0184, 0.5865, 0.161], ["I", "18f", 0.0524, 0.1858, 0.8417]], "relaxed_in": "r²SCAN+rVV10", "starting_structure": "a calculated one from the Materials Project"}, "ground_state": {"method": "r²SCAN+rVV10", "program": "our DFT code", "energy_above_hull_meV_per_atom": 7, "magnetic_order_without_4f_moments": "antiferromagnetic"}, "notes_on_the_results": {"notes": ["No permittivity is given. In r²SCAN+rVV10 the gap is under 0.3 eV, so the crystal was relaxed again in PBEsol. These results are for that crystal, and the structure that is given is the one from which it began. The new cell is 2.2% smaller. In PBEsol the crystal has no gap, so it screens a steady field completely.", "The remaining notes are on the crystal's structure and ground state.", "The spins lie 9.5 Å or more apart and hardly couple, so they would be paramagnetic at all but the lowest temperatures.", "The ground state's band edges weren't searched for again with spin–orbit coupling, so its gap with that may be too wide.", "In r²SCAN+rVV10, a gap as narrow as this crystal's is often half the real one, or less."]}, "run_times": {"this_property": ["Our DFT code, PBEsol single point, 2 runs (40 atoms, spin-polarised): 76 s (8 k-points) and 45 min (80 k-points) on 16 vCPUs (Intel Xeon).", "Our DFT code, PBEsol relaxation (40 atoms, 32 k-points, spin-polarised, 10 steps): 37 min on 16 vCPUs (Intel Xeon).", "Our DFT code, PBEsol single point with band energies, 3 runs (40 atoms, 80 k-points, spin-polarised): from 44 min (bands at 37 k-points) to 54 min (bands at 114 k-points) on 16 vCPUs (Intel Xeon), summing to 2.4 h.", "Together these used 61 vCPU-hours."]}}